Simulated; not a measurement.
{"film": "Ir", "face": "Ir(100)", "precursor": "Ir(EtCp)(cod)", "co_reactants": ["H2"], "abbreviations": {"EtCpH": "1-ethylcyclopentadiene, C7H10", "EtCp": "ethylcyclopentadienyl, C7H9", "cod": "1,5-cyclooctadiene, C8H12"}, "about": "A calculated cycle of thermal atomic layer deposition (ALD), in growth on one face of the film itself, so it says nothing of nucleation on another material. Its values are calculated, and use a measurement only where they say so. The precursor and the process may never have been tried, and volatility wasn't calculated. * marks an adsorbed species, (g) a gas and (s) a solid. Formulas show which atoms are joined, and no multiple bonds.", "caveat": "In rev-vdW-DF2's tests of this slab with Cl, CO and an adatom, a finer k-mesh than the energies' moved an energy of adsorption by up to 0.009 eV (0.5%), a wider cell (where the site was the same) by 0.02 eV (0.9%), and more held layers by 0.06 eV (3.3%), where the percentages are of those energies' mean size. This face is as it was cut. A real clean Ir(100) takes on a denser, nearly hexagonal top layer, which many adsorbates undo, and which wasn't calculated.", "series": ["Thermal ALD on Ir(100) with H2, in which the metal's precursor changes", "Thermal ALD on Ir(100) from Ir(EtCp)(cod), in which the co-reactant changes", "Thermal ALD from Ir(EtCp)(cod) and H2, in which the film or its face changes"], "conditions": "Ir(EtCp)(cod) at 10 Pa for 2 s, then H2 at 100 Pa for 10 s, each followed by 5 s in vacuum.", "method": {"slab": "The slab was cut from the crystal at rev-vdW-DF2's lattice (a = 3.859 Å), and is 7.7 Å thick, with its lowest 60% of atoms held. In rev-vdW-DF2 its surface energy is 22% above that of the lowest face that was tried, (111).", "dft": "Plane-wave PAW DFT in our DFT code. Each adsorbed fragment and each step was calculated alone on a slab about 11 to 14 Å wide. Learned potentials proposed poses and paths, and rev-vdW-DF2 gave the structures and the adsorbates' harmonic vibrations. r²SCAN+rVV10, optB88-vdW and RPBE are single points on those. optB88-vdW is close kin to rev-vdW-DF2, so their agreement shows little. RPBE has no dispersion, and can leave a molecule unbound on those structures, which acts as a false barrier to its landing, so its kinetics means little for bulky precursors.", "network": "The steps were listed by rule: the loss of each ligand, the scissions of small fragments, chosen transfers of H and of ligands, and the ways to volatile products. A step outside that list may be faster. A metal complex or silane that any of our cycles doses is taken only in the pose in which it lands, even where a step makes it on the face. Some have a form that is lower by 0.2 to about 2 eV, so such a step can be far too slow. A larger ligand breaks down only by the one or two routes that a rough search with the learned potential PET-MAD found easiest, and takes H in one order. That choice matters: for one Ru precursor, adding other cycles' carbon fragments cut the growth 7 to 600 times, and the precursor's own deposition thousands of times.", "rates": "Harmonic transition-state theory, on the adsorbates' own modes less a saddle's lowest, with those under 50 cm⁻¹ raised to that, and ideal gases with their full entropy. There's no tunnelling, and equivalent paths count once. Diffusion and a molecule's landing in its adsorbed state are assumed to have no barrier. An atom joins or leaves a solid, with no barrier, as a bare adatom. On a flat face a lone one usually lies well above the solid, so the last ligand may leave more easily at a real step or island. A metal atom can also do so with one of the face's O, as at a kink, and in a further run with one halogen. Either can give etching, which may or may not be real. Where DFT's layers of a compound film's own elements, or of Al or Zn, gather into islands, atoms also pass straight between those and the solids, which can speed etching as well as growth, though a step's values are a lone adatom's. Other atoms first have to leave theirs.", "simulation": "Our own mean-field rate equations, with 15 sites a nm² and nothing fitted to measurements, ran from the clean face for up to 100 cycles. Residues can go on building up for thousands, so even a growth that isn't marked as still changing may later fall, or stop. By-products never return, one with a metal, Si or B but no C or H leaves no faster than its vapour pressure in that functional allows (where it isn't also a reactant, and the calculated solids and 100 Pa of O2 can make it up; RPBE's is often many powers of ten above the others', and can give false etching), and the face keeps its structure. In a cycle, residues stay on top and block the face, and a solid that their chemical potentials favour is only noted. The precursor was also run by itself, on the steps that all its cycles on this face share, and once more with its metal's carbides, nitrides, oxides and phosphides free to grow and one atomic layer of the film within reach. Any carbon of its own can also become graphite, with no barrier, in a third such run, and in no other. In those three its own O, and its N except on a nitride, are crowded as its other fragments are. No other solid has a surface of its own, so the model can miss the growth of an oxide that ends a real window. The cycles ended sooner only where they repeated exactly, or were very slow to integrate. Any others are marked as still changing if their deposit varied by over 5% plus 0.005 atoms a nm² in the last 30, unless they swing. A swing's mean can depend on the time steps. Bare foreign adatoms that are under 1e-20 a site name no solid, unless the face also holds islands of them, or bare carbon chains.", "crowding": "A fragment's binding weakens as in DFT's layers of it, or of one with the same two or more atoms other than H, and steeply beyond the densest, which a small cell can make too sharp for a large ligand. Any other, and NH3, is raised by the layer's spreading pressure times its van der Waals footprint, and if it's volatile by at most its binding. Any attraction in DFT's layers is left out, unless single atoms gather into islands. A gas with a calculated vapour pressure counts as volatile above 1e-4 Pa, a sharp switch that can itself start or stop the growth. Only this cycle's own layers lend their curves, so another cycle on this face may crowd the same fragment differently. A molecule that may lie on top of the layer takes almost no room, so one that evaporates slowly can pile up past a layer. A metal complex's saddle is raised as its reactants are, and any other by the mean of its two sides. There are no hydrogen bonds between unlike species, so NH3 and H2O are hindered too much. In 5678 of our rev-vdW-DF2 calculations of a fragment or a saddle in a layer of another, made after this rule was chosen, the mean rise was 0.52 eV, and 0.80 eV by this rule, whose mean error was 0.50 eV (77% of the rises' mean size). 40% of those layers were of O, CO, Cl or F, and 75% on pure metals. A full layer can jam, since a step's products need their whole size in it, which can give a false lack of growth. Growth can be very sensitive to those sizes: making one residue 7% smaller cut one cycle's a hundredfold, and giving fragments that differ only in H their own sizes, in place of one, moved some onsets by over 200 K, in several functionals alike. The model also assumes that H crowds only H, that bare metal atoms crowd only each other, that a co-reactant's own O, N, halogen, Si, B, Al or Zn species crowd only each other (but for O beside a halide or oxide precursor), and that all the rest crowd each other. In DFT's layers those groups do crowd each other. The assumption stands in for a real layer's defects and for reactions on top of it, so the groups' amounts can add up to more than a real face holds. One further run has a single group. Where a layer was calculated in two cells, and its lone fragment binds more strongly in the wider one than in the narrower, that gain is left out, as is any smaller repulsion."}, "checks_against_measurements": ["This model missed our pass mark against published processes (70% of each outcome right, and temperatures within 50 K, better than guessing their median and 75% in order). So did an earlier version, whose cases guided its changes. It ran at its own doses, on flat faces, and is fitted to no case, but wasn't built blind to any. Growth counted, self-limited or not, at any temperature that the paper tried, unless one foreign solid stayed favoured. The figures are rev-vdW-DF2's. Its new cases are too few for a pass. Of 6 processes that grew the metal, it grew it in 3, but all of those are just old cases with one more dose. In 6 that grew an oxide or a nitride, it grew no metal, but nothing else either. For 7 precursors, its temperatures of decomposition were a mean 219 K from the published ones (42% of the absolute temperature; +162 K with its sign), or 120 K (23%; +40 K) if their carbon can become graphite, against 85 K for guessing their median. Many of the published ones are only upper bounds, and one is disputed. On the old cases, which are no test of the changes, it grew the metal in 19 of the 24 that did (RPBE in 4, and rev-vdW-DF2 in 2 if every adsorbate crowds every other), and wrongly in 3 of the 11 that didn't. It was off by 78 K (16%; +58 K) in 18 lowest reported temperatures of growth, against 47 K for guessing, and by 267 K (50%; +255 K) in 8 of decomposition, or 126 K (24%; +37 K) with graphite, against 86 K. Temperatures outside 50 to 650 °C count as those ends, and without graphite 9 of the 15 precursors didn't decompose below 650 °C. Most of the processes that grew the metal burn the ligands of Ru, Rh or Ir, and none confirms the model's growth from a chloride, or of a silicide or an aluminide.", "The model also missed our pass mark on published processes for Co, Cu, Ni, Pt, W and four nitrides, with no silicide or aluminide among them. They were listed beforehand, but the model was then changed after runs on closely related cycles, and a few weren't calculated. In rev-vdW-DF2 it grew the metal in 13 of 15 that did (7 if every adsorbate crowds every other, and 4 in RPBE), though two of those were only a Cu precursor's own decomposition. The count stayed at 13 until more of nitrogen's steps were added, which made it 14, but that came after these results had been seen, so the gain is no test. It grew the metal in just 2 of 12 more that had been set aside as poorer tests. It grew a conducting nitride in 2 of 10 that did, and only from 450 °C. Of 28 that gave an oxide, another nitride or nothing, it wrongly grew the conductor in 11 (4 with that crowding), and nothing in 14. With O₂ or O₃ as the only co-reactant, all 12 processes of Co, Cu, Ni and W really gave oxides, but it gave the metal in 7. It was off by a mean 122 K (23% of the absolute temperature; +89 K with its sign) in 11 lowest reported temperatures of growth, most of all on the nitrides, against 79 K for guessing their median. In 11 temperatures of decomposition, many only bounds and none on Cu or Ni, it was off by 264 K (51%; +264 K), or 135 K (26%; +84 K) with graphite, against 66 K. Those figures count as 650 °C the 2 that didn't grow below that, and the 7 that didn't decompose (1 with graphite).", "Against the tabulated enthalpies of 26 whole reactions of 12 precursors (halides, carbonyls and RuO₄), for each molecule of precursor, the mean absolute error was 1.57 eV (47% of the mean size) in rev-vdW-DF2, 1.59 (47%) in r²SCAN+rVV10, 1.94 (57%) in optB88-vdW and 1.76 (52%) in RPBE. Every one was too far uphill in every method, so the methods' spread doesn't show this error. VASP repeated three of them in all but RPBE, and was a further 0.05 to 0.36 eV uphill (2% to 13% of the error). In rev-vdW-DF2, 93 differences between them of over 0.3 eV (5.1 on average) were 15% off, and 95% had the right sign. So rev-vdW-DF2 missed our pass mark (0.5 eV and 15%). For 3 that burn two precursors' ligands, the mean absolute error was 5.53 eV (8.9% of the mean size) in rev-vdW-DF2, 4.46 (7.1%) in r²SCAN+rVV10, 5.67 (9.1%) in optB88-vdW and 4.88 (7.8%) in RPBE. So rev-vdW-DF2 missed our pass mark (the same).", "Against 15 barriers of small molecules on Ru, Rh, Ir and NiAl, derived from measurements (three are those of functionals that match molecular beams, one of them RPBE), the mean absolute error was 0.41 eV (46% of the mean size) in rev-vdW-DF2, 0.50 (55%) in r²SCAN+rVV10, 0.35 (39%) in optB88-vdW and 0.16 (18%) in RPBE. On average rev-vdW-DF2 put the 7 from the gas 0.56 eV (77%) too low, the 5 splittings on the surface 0.29 eV (31%) too low and the 3 recombinations 0.28 eV (22%) too high. In rev-vdW-DF2, 29 differences between them of over 0.2 eV (0.87 on average) were 58% off, and 86% had the right sign. So rev-vdW-DF2 missed our pass mark (0.2 eV and 25%, with differences under 50% off and 85% right in sign). RPBE met it. Trends between faces are barely tested. No measured case had a halogen, a precursor or a large ligand, or was on Mo or a silicide.", "Against 9 binding energies of H, O and small molecules on Ru, Rh and Ir, derived from measurements, the mean absolute error was 0.33 eV (29% of the mean size) in rev-vdW-DF2, 0.49 (43%) in r²SCAN+rVV10, 0.33 (29%) in optB88-vdW and 0.29 (25%) in RPBE. In rev-vdW-DF2, all of them were too strong. RPBE's error is mostly that of NH₃ and two alkanes, which it binds too weakly or not at all. In rev-vdW-DF2, 7 differences between them of over 0.2 eV (0.61 on average) were 25% off, and 100% had the right sign. So rev-vdW-DF2 missed our pass mark (0.2 eV and 25%, with differences under 50% off and 85% right in sign). Trends between faces are barely tested. No measured case had a halogen, a precursor or a large ligand, or was on Mo or a compound."], "this_network": {"fragments": 78, "steps": {"with a saddle": 91, "with no saddle on their lowest proposed path": 2, "with an estimated top": 5, "dropped, since a fragment of theirs falls apart by itself": 1, "left out for want of a value": 1}, "layers": 8, "left_out": ["C2H5* → CH3* + CH2*"]}, "how_steps_are_given": "Each functional's list is the reaction energy and the barrier (electronic, in eV), and log10 of the rate constant per second at 200, 300 and 400 °C. All are for the bare face, and count from reactants that lie apart, so crowding changes them. A rate is the constant times each reactant's coverage, and a landing's is for one site at its dose's pressure. The bonds and the prefactor are rev-vdW-DF2's, and the prefactor goes with the electronic barrier at 300 °C. The lists of fastest steps rank only scissions, chosen transfers and desorption, and not additions or most other reverse steps, which may be faster.", "cycle": {"simulation": "rev-vdW-DF2's at 350 °C", "outcome": "self-limited growth", "its last cycle's balance for each Ir atom, to two figures, without traces but with side reactions, which an endless supply of gas can make huge": "Ir(EtCp)(cod)(g) + 19 H2(g) → Ir(s) + 0.059 C2H4(g) + 15 CH4(g)", "route": "One closed route along that cycle's net flows, for one unit of Ir. Others run beside it, so its net reaction needn't be the balance.", "net": {"reaction": "Ir(EtCp)(cod)(g) + 39/2 H2(g) → Ir(s) + 15 CH4(g)", "electronic energy, and free energy at 200, 300 and 400 °C with each gas at 1 bar, in eV": {"rev-vdW-DF2": [-15.39, -10.68, -10.27, -9.79], "r²SCAN+rVV10": [-17.28, -12.56, -12.15, -11.68], "optB88-vdW": [-15.37, -10.66, -10.25, -9.77], "RPBE": [-17.68, -12.97, -12.56, -12.08]}, "agreement": "The functionals agree on the sign at 300 °C, where they differ by up to 2.31 eV, or 20% of its mean size.", "by_other_methods": {"about": "Enthalpy at 298 K, partly from measurement. The gases and the solid's free atoms are in each method, in Gaussians, with rev-vdW-DF2's vibrations. The atoms condense by their elements' measured enthalpies of sublimation (CRC Handbook, 2000), and a compound forms from its elements in rev-vdW-DF2. It has no spin–orbit coupling, whose lowering of a heavy atom would put deposition further downhill. No rate or simulation uses it. Against the tabulated enthalpies of 12 reductions of gaseous halides and oxides by H₂, the mean absolute error was 0.46 eV (20% of the mean size) in ωB97M-V, 0.55 (23%) in ωB97M(2) and 0.35 (15%) in CCSD(T). So ωB97M-V missed our pass mark (0.5 eV and 15%). On the 26 reactions by which the slabs' methods were checked, the mean absolute error was 0.72 eV (21% of the mean size) in ωB97M-V, 0.85 (25%) in ωB97M(2) and 0.32 (9.4%) in CCSD(T). On the 3 that burn ligands, the mean absolute error was 1.68 eV (2.7% of the mean size) in ωB97M-V, 1.68 (2.7%) in ωB97M(2) and 0.32 (2.1%) in CCSD(T) (on the 1 that gave a value). No scored case had Rh or Ir.", "enthalpy_at_25_°C_eV": {"CCSD(T)": -13.17, "ωB97M-V": -13.89, "ωB97M(2)": -13.01}}}, "doses": [{"dose": "Ir(EtCp)(cod)", "sum": "Ir(EtCp)(cod)(g) + 1/2 C* → Ir(s) + CCHCHCCCHCHC* + CHCCHCHC* + 1/2 CCHCHCC* + 13/2 H2(g)", "steps": [{"step": "Ir(EtCp)(cod)(g) → Ir(EtCp)(cod)*", "rev-vdW-DF2": [-1.81, 0.0, 3.6, 3.6, 3.5], "r²SCAN+rVV10": [-2.23, 0.0, 3.6, 3.6, 3.5], "optB88-vdW": [-1.83, 0.0, 3.6, 3.6, 3.5], "RPBE": [0.14, 0.14, -3.3, -2.9, -2.7]}, {"step": "Ir(EtCp)(cod)* → Ir(cod)* + (EtCp)*", "note": "Its top is the highest of several saddles.", "rev-vdW-DF2": [-3.97, 0.15, 11.4, 11.6, 11.8], "r²SCAN+rVV10": [-4.26, 0.09, 12.0, 12.1, 12.2], "optB88-vdW": [-3.9, 0.2, 10.8, 11.1, 11.4], "RPBE": [-3.39, 0.26, 10.3, 10.7, 11.0], "bonds_at_the_saddle": "Ir–C 2.30 Å", "log10_prefactor": 12.9}, {"step": "Ir(cod)* → Ir(cyclo[CCH2CH2CHCHCH2CH2CH])* + H*", "rev-vdW-DF2": [-0.24, 0.55, 8.3, 9.1, 9.6], "r²SCAN+rVV10": [-0.46, 0.46, 9.3, 9.9, 10.3], "optB88-vdW": [-0.04, 0.7, 6.7, 7.7, 8.4], "RPBE": [0.33, 0.92, 4.4, 5.8, 6.8], "bonds_at_the_saddle": "C–H 1.43 Å", "log10_prefactor": 13.9}, {"step": "Ir(cyclo[CCH2CH2CHCHCH2CH2CH])* → Ir* + cyclo[CCH2CH2CHCHCH2CH2CH]*", "note": "In DFT further bonds parted beyond its top.", "rev-vdW-DF2": [0.47, 2.0, 3.9, 5.3], "r²SCAN+rVV10": [0.46, 1.11, 2.6, 4.5, 5.7], "optB88-vdW": [0.44, 1.26, 1.0, 3.1, 4.6], "RPBE": [0.76, 1.67, -3.3, -0.5, 1.6], "bonds_at_the_saddle": "Ir–C 2.31 Å", "log10_prefactor": 14.2}, {"step": "cyclo[CCH2CH2CHCHCH2CH2CH]* → cyclo[CCCH2CH2CHCHCH2CH2]* + H*", "rev-vdW-DF2": [-0.8, 0.12, 12.7, 12.8, 12.8], "r²SCAN+rVV10": [-0.87, 0.08, 13.0, 13.0, 13.1], "optB88-vdW": [-0.7, 0.16, 12.2, 12.4, 12.5], "RPBE": [-0.66, 0.16, 12.2, 12.3, 12.5], "bonds_at_the_saddle": "C–H 1.45 Å", "log10_prefactor": 13.8}, {"step": "cyclo[CCCH2CH2CHCHCH2CH2]* → cyclo[CCCH2CH2CCHCH2CH2]* + H*", "rev-vdW-DF2": [-0.44, 0.19, 11.9, 12.1, 12.3], "r²SCAN+rVV10": [-0.63, 0.16, 12.3, 12.4, 12.5], "optB88-vdW": [-0.42, 0.26, 11.2, 11.6, 11.8], "RPBE": [-0.45, 0.26, 11.2, 11.5, 11.8], "bonds_at_the_saddle": "C–H 1.53 Å", "log10_prefactor": 13.8}, {"step": "cyclo[CCCH2CH2CCHCH2CH2]* → cyclo[CCCH2CH2CCCH2CH2]* + H*", "rev-vdW-DF2": [-0.57, 0.11, 12.9, 12.9, 12.9], "r²SCAN+rVV10": [-0.53, 0.2, 11.9, 12.1, 12.2], "optB88-vdW": [-0.5, 0.18, 12.1, 12.2, 12.4], "RPBE": [-0.44, 0.22, 11.7, 11.9, 12.1], "bonds_at_the_saddle": "C–H 1.46 Å", "log10_prefactor": 13.9}, {"step": "cyclo[CCCH2CH2CCCH2CH2]* → cyclo[CCCH2CH2CCCH2CH]* + H*", "rev-vdW-DF2": [-0.18, 0.83, 6.0, 7.3, 8.2], "r²SCAN+rVV10": [-0.3, 0.66, 7.8, 8.8, 9.4], "optB88-vdW": [-0.1, 0.91, 5.2, 6.6, 7.6], "RPBE": [-0.09, 0.88, 5.4, 6.8, 7.8], "bonds_at_the_saddle": "C–H 1.55 Å", "log10_prefactor": 14.6}, {"step": "cyclo[CCCH2CH2CCCH2CH]* → cyclo[CCCH2CH2CCCHCH]* + H*", "rev-vdW-DF2": [-0.14, 1.13, 3.8, 5.6, 6.9], "r²SCAN+rVV10": [-0.26, 1.06, 4.6, 6.3, 7.5], "optB88-vdW": [-0.09, 3.3, 5.2, 6.6], "RPBE": [-0.09, 1.17, 3.4, 5.3, 6.6], "bonds_at_the_saddle": "C–H 1.55 Å", "log10_prefactor": 15.6}, {"step": "cyclo[CCCH2CH2CCCHCH]* → cyclo[CCCH2CHCCCHCH]* + H*", "rev-vdW-DF2": [-0.08, 0.92, 4.6, 6.1, 7.1], "r²SCAN+rVV10": [-0.2, 0.89, 4.9, 6.3, 7.3], "optB88-vdW": [0.0, 1.01, 3.6, 5.3, 6.4], "RPBE": [0.04, 1.05, 3.3, 5.0, 6.2], "bonds_at_the_saddle": "C–H 1.35 Å", "log10_prefactor": 14.2}, {"step": "(EtCp)* → cyclo[C(CH2CH2)CHCHCHCH]* + H*", "rev-vdW-DF2": [-0.48, 0.44, 8.6, 9.1, 9.6], "r²SCAN+rVV10": [-0.63, 0.37, 9.4, 9.8, 10.1], "optB88-vdW": [-0.4, 0.55, 7.5, 8.2, 8.8], "RPBE": [-0.1, 0.78, 5.0, 6.2, 7.0], "bonds_at_the_saddle": "C–H 1.44 Å", "log10_prefactor": 13.0}, {"step": "cyclo[C(CH2CH2)CHCHCHCH]* → cyclo[C(CH2CH)CHCHCHCH]* + H*", "rev-vdW-DF2": [-0.5, 0.14, 12.5, 12.6, 12.6], "r²SCAN+rVV10": [-0.61, 0.08, 13.0, 13.1, 13.0], "optB88-vdW": [-0.41, 0.22, 11.6, 11.8, 12.0], "RPBE": [-0.41, 0.21, 11.7, 11.9, 12.1], "bonds_at_the_saddle": "C–H 1.50 Å", "log10_prefactor": 13.8}, {"step": "cyclo[CCCH2CHCCCHCH]* → CCH2CHCCCHCHC*", "rev-vdW-DF2": [-0.76, 1.25, 1.0, 3.2, 4.8], "r²SCAN+rVV10": [-0.9, 1.35, -0.1, 2.3, 4.0], "optB88-vdW": [-0.79, 1.19, 1.7, 3.8, 5.3], "RPBE": [-0.77, 1.22, 1.3, 3.5, 5.1], "bonds_at_the_saddle": "C–C 2.02 Å", "log10_prefactor": 14.2}, {"step": "cyclo[C(CH2CH)CHCHCHCH]* → cyclo[C(CH2C)CHCHCHCH]* + H*", "rev-vdW-DF2": [-0.14, 0.67, 7.3, 8.3, 9.1], "r²SCAN+rVV10": [-0.25, 0.63, 7.6, 8.6, 9.3], "optB88-vdW": [-0.1, 0.72, 6.7, 7.8, 8.7], "RPBE": [-0.1, 0.71, 6.8, 7.9, 8.7], "bonds_at_the_saddle": "C–H 1.41 Å", "log10_prefactor": 14.1}, {"step": "cyclo[C(CH2C)CHCHCHCH]* → CHCHCHCHCCH2C*", "rev-vdW-DF2": [0.38, 1.09, 1.7, 3.7, 5.1], "r²SCAN+rVV10": [0.2, 1.07, 1.9, 3.9, 5.2], "optB88-vdW": [0.49, 1.14, 1.2, 3.2, 4.7], "RPBE": [0.51, 1.13, 1.3, 3.3, 4.7], "bonds_at_the_saddle": "C–C 1.97 Å", "log10_prefactor": 13.3}, {"step": "CCH2CHCCCHCHC* → CCHCHCCCHCHC* + H*", "rev-vdW-DF2": [-0.18, 0.79, 6.2, 7.4, 8.3], "r²SCAN+rVV10": [-0.28, 0.78, 6.3, 7.5, 8.4], "optB88-vdW": [-0.1, 0.87, 5.3, 6.7, 7.7], "RPBE": [-0.06, 0.89, 5.1, 6.5, 7.5], "bonds_at_the_saddle": "C–H 1.47 Å", "log10_prefactor": 14.4}, {"step": "CHCHCHCHCCH2C* → CHCCHCHCCH2C* + H*", "rev-vdW-DF2": [-0.67, 0.13, 11.7, 11.9, 12.1], "r²SCAN+rVV10": [-0.7, 0.17, 11.3, 11.6, 11.7], "optB88-vdW": [-0.69, 0.12, 11.7, 11.9, 12.1], "RPBE": [-0.7, 0.09, 12.1, 12.2, 12.3], "bonds_at_the_saddle": "C–H 1.35 Å", "log10_prefactor": 13.0}, {"step": "CHCCHCHCCH2C* → CHCCHCHC* + CH2C*", "rev-vdW-DF2": [0.19, 1.16, 2.2, 4.3, 5.7], "r²SCAN+rVV10": [0.15, 1.24, 1.4, 3.6, 5.2], "optB88-vdW": [0.26, 1.11, 2.8, 4.7, 6.1], "RPBE": [0.14, 1.1, 2.9, 4.8, 6.2], "bonds_at_the_saddle": "C–C 2.50 Å", "log10_prefactor": 14.5}, {"step": "CH2C* → CHC* + H*", "rev-vdW-DF2": [-0.34, 0.41, 9.7, 10.2, 10.6], "r²SCAN+rVV10": [-0.43, 0.37, 10.1, 10.6, 10.9], "optB88-vdW": [-0.3, 0.44, 9.3, 9.9, 10.4], "RPBE": [-0.23, 0.5, 8.7, 9.5, 10.0], "bonds_at_the_saddle": "C–H 1.44 Å", "log10_prefactor": 13.8}, {"step": "2 CHC* → CCHCHC*", "times": "1/2", "rev-vdW-DF2": [0.29, 1.6, -4.2, -1.2, 0.9], "r²SCAN+rVV10": [0.35, 1.71, -5.4, -2.2, 0.0], "optB88-vdW": [0.3, 1.59, -4.2, -1.2, 0.9], "RPBE": [0.27, 1.64, -4.6, -1.6, 0.6], "bonds_at_the_saddle": "C–C 2.00 Å", "log10_prefactor": 12.8}, {"step": "CCHCHC* + C* → CCHCHCC*", "times": "1/2", "rev-vdW-DF2": [0.43, 1.81, -6.1, -2.7, -0.4], "r²SCAN+rVV10": [0.5, 2.0, -8.0, -4.4, -1.7], "optB88-vdW": [0.3, 1.79, -5.9, -2.6, -0.2], "RPBE": [0.45, 1.8, -5.9, -2.6, -0.3], "bonds_at_the_saddle": "C–C 1.87 Å", "log10_prefactor": 13.2}, {"step": "2 H* → H2*, with no saddle by assumption", "times": "13/2", "note": "Many starts of H2* fell apart as they relaxed on the learned potential PET-MAD, so the simulation lets it split and rejoin with no saddle, beside any path that has one. DFT didn't test that.", "reaction_energy_eV": {"rev-vdW-DF2": 1.24, "r²SCAN+rVV10": 1.51, "optB88-vdW": 1.13, "RPBE": 1.04}}, {"step": "H2* → H2(g)", "times": "13/2", "rev-vdW-DF2": [0.05, 0.05, 11.7, 11.6, 11.6], "r²SCAN+rVV10": [0.07, 0.07, 11.5, 11.5, 11.4], "optB88-vdW": [0.06, 0.06, 11.5, 11.5, 11.5], "RPBE": [-0.03, 0.0, 12.6, 12.3, 12.2], "log10_prefactor": 12.1}, {"step": "Ir* → Ir(s)", "reaction_energy_eV": {"rev-vdW-DF2": -0.85, "r²SCAN+rVV10": -0.91, "optB88-vdW": -0.74, "RPBE": -0.7}}]}, {"dose": "H2", "sum": "CCHCHCCCHCHC* + CHCCHCHC* + 1/2 CCHCHCC* + 26 H2(g) → 15 CH4(g) + 1/2 C*", "steps": [{"step": "CCHCHCCCHCHC* → CHCHCCCHCHC* + C*", "rev-vdW-DF2": [-0.45, 1.45, -1.2, 1.4, 3.2], "r²SCAN+rVV10": [-0.53, 1.59, -2.7, 0.2, 2.2], "optB88-vdW": [-0.36, 1.48, -1.5, 1.2, 3.0], "RPBE": [-0.43, 1.39, -0.5, 2.0, 3.7], "bonds_at_the_saddle": "C–C 2.02 Å", "log10_prefactor": 14.2}, {"step": "CHCHCCCHCHC* → CCHCHCC* + C2H2*", "rev-vdW-DF2": [-0.05, 1.35, -0.7, 1.7, 3.4], "r²SCAN+rVV10": [-0.14, 1.39, -1.1, 1.4, 3.2], "optB88-vdW": [-0.06, 1.36, -0.9, 1.6, 3.3], "RPBE": [-0.1, 1.36, -0.9, 1.6, 3.3], "bonds_at_the_saddle": "C–C 2.02 Å", "log10_prefactor": 13.6}, {"step": "CHCCHCHC* → CHCHC* + CHC*", "rev-vdW-DF2": [0.35, 1.71, -3.9, -0.8, 1.4], "r²SCAN+rVV10": [0.28, 1.8, -4.8, -1.6, 0.7], "optB88-vdW": [0.35, 1.64, -3.1, -0.1, 1.9], "RPBE": [0.32, 1.62, -2.9, 0.0, 2.1], "bonds_at_the_saddle": "C–C 2.16 Å", "log10_prefactor": 14.2}, {"step": "CCHCHCC* → CCHCHC* + C*", "times": "3/2", "rev-vdW-DF2": [-0.43, 1.38, -0.4, 2.0, 3.8], "r²SCAN+rVV10": [-0.5, 1.5, -1.7, 1.0, 2.9], "optB88-vdW": [-0.3, 1.49, -1.6, 1.1, 3.0], "RPBE": [-0.45, 1.35, -0.1, 2.3, 4.0], "bonds_at_the_saddle": "C–C 1.87 Å", "log10_prefactor": 14.2}, {"step": "CCHCHC* → 2 CHC*", "times": "3/2", "rev-vdW-DF2": [-0.29, 1.3, 0.1, 2.4, 4.0], "r²SCAN+rVV10": [-0.35, 1.35, -0.5, 1.9, 3.6], "optB88-vdW": [-0.3, 1.29, 0.2, 2.5, 4.1], "RPBE": [-0.27, 1.37, -0.6, 1.8, 3.5], "bonds_at_the_saddle": "C–C 2.00 Å", "log10_prefactor": 13.9}, {"step": "CHCHC* → CHC* + CH*", "rev-vdW-DF2": [-0.79, 1.01, 3.0, 4.8, 6.1], "r²SCAN+rVV10": [-0.9, 0.97, 3.4, 5.1, 6.3], "optB88-vdW": [-0.67, 1.04, 2.7, 4.5, 5.8], "RPBE": [-0.76, 1.05, 2.6, 4.5, 5.8], "bonds_at_the_saddle": "C–C 1.99 Å", "log10_prefactor": 13.7}, {"step": "H2(g) → H2*", "times": "26", "rev-vdW-DF2": [-0.05, 0.0, 5.8, 5.7, 5.7], "r²SCAN+rVV10": [-0.07, 0.0, 5.8, 5.7, 5.7], "optB88-vdW": [-0.06, 0.0, 5.8, 5.7, 5.7], "RPBE": [0.03, 0.03, 5.8, 5.7, 5.7]}, {"step": "H2* → 2 H*, with no saddle by assumption", "times": "26", "note": "Many starts of H2* fell apart as they relaxed on the learned potential PET-MAD, so the simulation lets it split and rejoin with no saddle, beside any path that has one. DFT didn't test that.", "reaction_energy_eV": {"rev-vdW-DF2": -1.24, "r²SCAN+rVV10": -1.51, "optB88-vdW": -1.13, "RPBE": -1.04}}, {"step": "CHC* + H* → C2H2*", "times": "5", "rev-vdW-DF2": [-0.21, 0.73, 5.1, 6.5, 7.4], "r²SCAN+rVV10": [-0.11, 0.81, 4.2, 5.8, 6.8], "optB88-vdW": [-0.27, 0.73, 5.1, 6.5, 7.4], "RPBE": [-0.26, 0.72, 5.2, 6.6, 7.5], "bonds_at_the_saddle": "C–H 1.47 Å", "log10_prefactor": 12.9}, {"step": "C2H2* → 2 CH*", "times": "6", "rev-vdW-DF2": [-0.46, 1.28, 0.3, 2.6, 4.2], "r²SCAN+rVV10": [-0.61, 1.28, 0.4, 2.7, 4.3], "optB88-vdW": [-0.34, 1.27, 0.4, 2.7, 4.3], "RPBE": [-0.44, 1.28, 0.3, 2.6, 4.2], "bonds_at_the_saddle": "C–C 2.02 Å", "log10_prefactor": 13.9}, {"step": "C* + H* → CH*", "times": "2", "rev-vdW-DF2": [-0.09, 0.95, 3.2, 4.9, 6.2], "r²SCAN+rVV10": [-0.01, 1.04, 2.1, 4.1, 5.5], "optB88-vdW": [-0.13, 0.96, 3.1, 4.9, 6.1], "RPBE": [-0.14, 0.94, 3.3, 5.0, 6.2], "bonds_at_the_saddle": "C–H 1.46 Å", "log10_prefactor": 13.3}, {"step": "CH* + H* → CH2*", "times": "15", "rev-vdW-DF2": [0.81, 1.09, 1.9, 3.9, 5.3], "r²SCAN+rVV10": [0.95, 1.15, 1.2, 3.3, 4.8], "optB88-vdW": [0.68, 1.08, 1.9, 3.9, 5.3], "RPBE": [0.71, 1.07, 2.0, 4.0, 5.4], "bonds_at_the_saddle": "C–H 1.45 Å", "log10_prefactor": 13.4}, {"step": "CH2* + H* → CH3*", "times": "15", "rev-vdW-DF2": [0.41, 0.53, 7.2, 8.3, 9.0], "r²SCAN+rVV10": [0.46, 0.58, 6.7, 7.9, 8.7], "optB88-vdW": [0.39, 7.2, 8.2, 9.0], "RPBE": [0.36, 0.51, 7.5, 8.5, 9.2], "bonds_at_the_saddle": "C–H 1.55 Å", "log10_prefactor": 12.9}, {"step": "CH3* + H* → CH4*", "times": "15", "rev-vdW-DF2": [0.41, 0.77, 5.6, 7.1, 8.2], "r²SCAN+rVV10": [0.62, 0.89, 4.2, 6.0, 7.3], "optB88-vdW": [0.26, 0.72, 6.0, 7.5, 8.5], "RPBE": [-0.02, 0.63, 7.0, 8.3, 9.3], "bonds_at_the_saddle": "C–H 1.43 Å", "log10_prefactor": 13.8}, {"step": "CH4* → CH4(g)", "times": "15", "rev-vdW-DF2": [0.14, 0.14, 11.2, 11.3, 11.3], "r²SCAN+rVV10": [0.2, 0.2, 10.6, 10.8, 10.9], "optB88-vdW": [0.18, 0.18, 10.8, 11.0, 11.1], "RPBE": [-0.11, 0.0, 13.0, 13.1, 13.1], "log10_prefactor": 12.6}]}]}, "competing_reactions": {"fastest_steps_of_each_reactant_and_ligand": {"Ir(EtCp)(cod)*": [{"step": "Ir(EtCp)(cod)* → Ir(cod)* + (EtCp)*", "values": "as above"}, {"step": "Ir(EtCp)(cod)* → Ir(cyclo[C(CH2CH2)CHCHCHCH])(cod)* + H*", "rev-vdW-DF2": [-3.37, 8.7, 9.4, 9.9], "r²SCAN+rVV10": [-3.81, 0.41, 9.9, 10.4, 10.7], "optB88-vdW": [-3.16, 0.68, 6.9, 7.9, 8.7], "RPBE": [-1.9, 0.83, 5.3, 6.6, 7.5], "bonds_at_the_saddle": "C–H 1.44 Å", "log10_prefactor": 13.9}, {"step": "Ir(EtCp)(cod)* → Ir(cyclo[CH2CH2CHCHCH2CHCHCH])(EtCp)* + H*", "rev-vdW-DF2": [-3.32, 8.4, 9.2, 9.8], "r²SCAN+rVV10": [-3.85, 0.46, 9.3, 9.9, 10.4], "optB88-vdW": [-3.06, 0.57, 8.2, 9.0, 9.6], "RPBE": [-1.67, 0.75, 6.3, 7.4, 8.2], "bonds_at_the_saddle": "C–H 1.41 Å", "log10_prefactor": 14.0}, {"step": "Ir(EtCp)(cod)* → Ir(EtCp)(cod)(g)", "rev-vdW-DF2": [1.81, 1.81, -0.9, 2.5, 4.7], "r²SCAN+rVV10": [2.23, 2.23, -5.4, -1.3, 1.6], "optB88-vdW": [1.83, 1.83, -1.1, 2.2, 4.5], "RPBE": [-0.14, 0.0, 13.0, 13.1, 13.1], "log10_prefactor": 18.3}], "H2*": [{"step": "H2* → 2 H*, with no saddle by assumption", "values": "as above"}, {"step": "H2* → H2(g)", "values": "as above"}], "(EtCp)*": [{"step": "(EtCp)* → cyclo[C(CH2CH2)CHCHCHCH]* + H*", "values": "as above"}], "cod*": [{"step": "cod* → cyclo[CH2CH2CHCHCH2CHCHCH]* + H*", "rev-vdW-DF2": [-0.71, 0.35, 9.4, 10.0, 10.4], "r²SCAN+rVV10": [-0.87, 0.33, 9.7, 10.2, 10.6], "optB88-vdW": [-0.64, 0.4, 8.9, 9.6, 10.0], "RPBE": [-0.58, 0.43, 8.6, 9.3, 9.8], "bonds_at_the_saddle": "C–H 1.18 Å", "log10_prefactor": 13.1}, {"step": "cod* → cyclo[CCH2CH2CHCHCH2CH2CH]* + H*", "rev-vdW-DF2": [-0.25, 0.53, 9.2, 9.9, 10.5], "r²SCAN+rVV10": [-0.43, 0.51, 9.4, 10.1, 10.6], "optB88-vdW": [-0.1, 0.6, 8.5, 9.3, 9.9], "RPBE": [-0.06, 0.6, 8.5, 9.4, 10.0], "bonds_at_the_saddle": "C–H 1.51 Å", "log10_prefactor": 14.6}, {"step": "cod* → cod(g)", "rev-vdW-DF2": [2.84, 2.84, -11.4, -6.1, -2.4], "r²SCAN+rVV10": [3.3, 3.3, -16.3, -10.1, -5.8], "optB88-vdW": [2.72, 2.72, -10.1, -5.0, -1.5], "RPBE": [0.82, 0.82, 10.1, 11.7, 12.7], "log10_prefactor": 18.9}]}, "the_precursor_alone": {"about": "One dose and purge of the precursor on the clean face at 400 °C, in rev-vdW-DF2's simulation.", "gases_given_off_less_taken_up_per_nm2": {"H2(g)": 8.3, "Ir(EtCp)(cod)(g)": -1.2}, "left_on_each_nm2": {"C*": 1.5, "CCHCHCC*": 1.0, "CCHCHCCCHCHC*": 0.79, "CHCCHCHC*": 0.51, "CCHCHC*": 0.43}, "one_of_its_routes": "Ir(EtCp)(cod)(g) → Ir(s) + CCHCHCCCHCHC* + CHCCHCHC* + 1/2 CCHCHC* + 13/2 H2(g)", "steps": [{"step": "Ir(EtCp)(cod)(g) → Ir(EtCp)(cod)*", "values": "as above"}, {"step": "Ir(EtCp)(cod)* → Ir(cod)* + (EtCp)*", "values": "as above"}, {"step": "Ir(cod)* → Ir(cyclo[CCH2CH2CHCHCH2CH2CH])* + H*", "values": "as above"}, {"step": "Ir(cyclo[CCH2CH2CHCHCH2CH2CH])* → Ir* + cyclo[CCH2CH2CHCHCH2CH2CH]*", "values": "as above"}, {"step": "cyclo[CCH2CH2CHCHCH2CH2CH]* → cyclo[CCCH2CH2CHCHCH2CH2]* + H*", "values": "as above"}, {"step": "cyclo[CCCH2CH2CHCHCH2CH2]* → cyclo[CCCH2CH2CCHCH2CH2]* + H*", "values": "as above"}, {"step": "cyclo[CCCH2CH2CCHCH2CH2]* → cyclo[CCCH2CH2CCCH2CH2]* + H*", "values": "as above"}, {"step": "cyclo[CCCH2CH2CCCH2CH2]* → cyclo[CCCH2CH2CCCH2CH]* + H*", "values": "as above"}, {"step": "cyclo[CCCH2CH2CCCH2CH]* → cyclo[CCCH2CH2CCCHCH]* + H*", "values": "as above"}, {"step": "cyclo[CCCH2CH2CCCHCH]* → cyclo[CCCH2CHCCCHCH]* + H*", "values": "as above"}, {"step": "(EtCp)* → cyclo[C(CH2CH2)CHCHCHCH]* + H*", "values": "as above"}, {"step": "cyclo[C(CH2CH2)CHCHCHCH]* → cyclo[C(CH2CH)CHCHCHCH]* + H*", "values": "as above"}, {"step": "cyclo[CCCH2CHCCCHCH]* → CCH2CHCCCHCHC*", "values": "as above"}, {"step": "cyclo[C(CH2CH)CHCHCHCH]* → cyclo[C(CH2C)CHCHCHCH]* + H*", "values": "as above"}, {"step": "cyclo[C(CH2C)CHCHCHCH]* → CHCHCHCHCCH2C*", "values": "as above"}, {"step": "CCH2CHCCCHCHC* → CCHCHCCCHCHC* + H*", "values": "as above"}, {"step": "CHCHCHCHCCH2C* → CHCCHCHCCH2C* + H*", "values": "as above"}, {"step": "CHCCHCHCCH2C* → CHCCHCHC* + CH2C*", "values": "as above"}, {"step": "CH2C* → CHC* + H*", "values": "as above"}, {"step": "2 CHC* → CCHCHC*", "times": "1/2", "values": "as above"}, {"step": "2 H* → H2*, with no saddle by assumption", "times": "13/2", "values": "as above"}, {"step": "H2* → H2(g)", "times": "13/2", "values": "as above"}, {"step": "Ir* → Ir(s)", "values": "as above"}]}, "by_thermodynamics": {"about": "Each reactant's most favourable overall reaction by itself or with the film, whatever its rate, among the calculated solids and this network's gases, by rev-vdW-DF2's free energy at 300 °C.", "Ir(EtCp)(cod)": {"reaction": "Ir(EtCp)(cod)(g) → Ir(s) + 39/4 C(s) + 21/4 CH4(g)", "electronic energy, and free energy at 200, 300 and 400 °C with each gas at 1 bar, in eV": {"rev-vdW-DF2": [-5.79, -8.85, -9.42, -9.96], "r²SCAN+rVV10": [-5.97, -9.03, -9.59, -10.14], "optB88-vdW": [-5.98, -9.04, -9.61, -10.15], "RPBE": [-5.19, -8.25, -8.82, -9.37]}, "agreement": "The functionals agree on the sign at 300 °C, where they differ by up to 0.79 eV, or 8% of its mean size."}, "H2": "none"}, "decomposition_in_the_gas": {"method": "Single points in Gaussian bases in our DFT code, on PBE0-D3(BJ) structures, for the single steps that a search with the learned potential OrbMol-v2 found likeliest. Saddles have transition-state theory's rates, and bonds that break without one a ceiling, from rejoining at every collision. The rates are for 10 Pa of the vapour in 100 Pa of N2, and are forward ones alone, so less is lost where the products rejoin. Surfaces, chains and routes of several steps aren't counted, and can be far faster. Against 5 measured rates of silanes' and aluminium alkyls' eliminations at high pressure, the rates were off by a mean factor of 18.1 in ωB97M-V, 19.8 in PBE0-D3(BJ) and 86.0 in r²SCAN-D4. As free-energy barriers, in ωB97M-V, 8 differences between them of over 0.2 eV (0.68 on average) were 29% off, and 100% had the right sign. So ωB97M-V missed our pass mark (tenfold, with differences under 50% off and 85% right in sign). No transition metal's rate was checked, nor the slowing at low pressure. These rates aren't in the simulation.", "Ir(EtCp)(cod)": {"fastest_at_400_°C": "Ir(EtCp)(cod) → Ir(cyclo[C(CH2)CHCHCHCH])(cod) + CH3", "doubts": ["A cyclic diene can pass its hydrogens to the metal and on to another ligand, or lose them as H2, in several steps, which the total lacks."], "log10 of a ceiling on the calculated channels' forward rate per second at 200, 300 and 400 °C": {"ωB97M-V": [-18.6, -12.0, -7.3], "PBE0-D3(BJ)": [-16.9, -10.6, -6.1], "r²SCAN-D4": [-13.4, -7.7, -3.7], "ωB97M(2)": [-18.9, -12.2, -7.5]}}, "H2": {"fastest_at_400_°C": "H2 → 2 H", "log10 of a ceiling on the calculated channels' forward rate per second at 200, 300 and 400 °C": {"ωB97M-V": [-39.8, -31.6, -25.8], "PBE0-D3(BJ)": [-38.0, -30.1, -24.5], "r²SCAN-D4": [-39.4, -31.3, -25.6], "ωB97M(2)": [-39.8, -31.6, -25.8], "CCSD(T)": [-40.2, -31.9, -26.1]}}}}, "simulated_growth": {"about": "Simulated every 25 °C. Growth is the metal's atoms a nm² in the last cycle, and counts from 0.15. It's unlimited, as in chemical vapour deposition, if it's over 30 or if a dose of the precursor by itself still deposits over a quarter as much after 200 to 1,900 s of it, on the shared steps, which lack any traps or routes that this cycle's add. That deposit may then still be changing, by tenfold or more. What one reactant deposits otherwise is named at about that share, and etching is a net loss of the metal. Such rates assume an endless supply of gas. Self-limited growth needn't be saturated, since the cycle may clear the residues that stop a reactant by itself. A window is where growth is self-limited, the metal's share of the deposit is within 9 at.% of the film's, the precursor doesn't go on depositing with its residues, and no foreign solid is named. One is named only if it's favoured at the end of every dose (in unlimited growth, of the precursor's), among the elements and the incomplete set of compounds, nearly all binary, that were calculated. The face also has to hold over one atom a nm² of each of its foreign elements, even if only in whole ligands, so a solid may be favoured within a window too. Of several, the one that gains most for each of its atoms is named, though another may be more stable. Where the cycles swing, and no solid passes that test in all of them, one that passes it in over half of them is named. Wherever growth passed those tests as self-limited, up to five cycles were also run with the precursor's dose 100 times as long, and likewise with that of any co-reactant with Al or Zn. The precursor's part of a deposit is its metal, and that co-reactant's is all the rest. Unless that part was then under 4.5 atoms a nm², or under 7.5 times the usual growth, whole runs followed with the dose 10 and 100 times as long, and one that swings gives its mean. A rise from one length to the next is steep if each usual dose's length adds over 0.15 atoms a nm², and over a quarter of the usual growth. Growth doesn't count as self-limited where that part passes 45 atoms a nm² (80 for the precursor on a metal, with a co-reactant of Si or B, or with one of Al or Zn where the precursor alone deposits under 0.15) with or after a steep rise, even if it then levels off. Where the hundredfold dose gave under 45, but over 13.5 and over 22.5 times the usual growth, a dose 1,000 times as long was run too, which counts only if its own rise is steep. All those runs start from the clean face, which a longer dose can poison sooner, so a rise can be missed. The amounts are given up to 400 °C, and not for the further runs. All four functionals put every checked deposition from a halide, a carbonyl or RuO4 too far uphill, by about half of its enthalpy's mean size, so a lack of growth, or etching, may be false even where they agree.", "doubt": "The precursor's carbon has no sink in the model's main runs, so any that stays shuts the face, and limits the growth by assumption. A lack of deposition by the precursor alone, or a window's upper end, is therefore no sign that it's stable. In the other limit, if its carbon can also become graphite with no barrier, which may be too easy, the precursor alone first goes on depositing at 325 °C in rev-vdW-DF2. Only bare C atoms and chains become graphite, so any other fragments can jam the face, and delay that by over 100 K.", "rev-vdW-DF2": {"outcomes": {"50 to 225 °C": "no growth of Ir", "250 °C": "no growth of Ir, with solid C favoured", "275 °C": "no growth of Ir", "300 to 575 °C": "self-limited growth", "600 to 650 °C": "no growth of Ir"}, "°C": [100, 150, 200, 250, 300, 350, 400], "Ir in a cycle": [0, 0, 0, 0, 0.22, 0.36, 0.47], "Ir from the precursor alone, with no sink for its carbon": [0, 0, 0, 0, 0, 0, 0], "Ir from the precursor alone, if its residues can form solids, and its carbon graphite, with no barrier": [0, 0, 0, 0, 0.019, 6.0, 58], "C left in broken ligands by its first dose": [20, 23, 23, 22, 22, 20, 17], "at_275_°C_where_the_cycles_give_no_growth": {"left_on_each_nm2": {"C*": 5.2, "CHCCHCHC*": 0.56}, "most_limiting_step": "CH3* + H* → CH4*, in the dose and purge of H2. Its barrier on the bare face is 0.77 eV. Made ten times faster both ways, it raises the growth a few cycles later from 0.12 to 0.44, the most of 27 tried that pile up no residue. Over the last 20 of 200 more cycles the mean growth is 0.39 with that haste, and 0.12 without."}}, "r²SCAN+rVV10": {"outcomes": {"50 to 275 °C": "no growth of Ir", "300 to 650 °C": "self-limited growth"}, "°C": [100, 150, 200, 250, 300, 350, 400], "Ir in a cycle": [0, 0, 0, 0, 0.26, 0.7, 0.84], "Ir from the precursor alone, with no sink for its carbon": [0, 0, 0, 0, 0, 0, 0], "Ir from the precursor alone, if its residues can form solids, and its carbon graphite, with no barrier": [0, 0, 0, 0, 0, 0.46, 2.9], "C left in broken ligands by its first dose": [24, 25, 25, 25, 23, 22, 21], "at_275_°C_where_the_cycles_give_no_growth": {"left_on_each_nm2": {"CCHCHCCCHCHC*": 1.6, "CHCCHCHC*": 1.4, "H*": 0.4, "CCHCHC*": 0.27}, "most_limiting_step": "The face is still slowly filling with C, of which the doses remove less than they bring."}}, "optB88-vdW": {"outcomes": {"50 to 225 °C": "no growth of Ir", "250 °C": "no growth of Ir, with solid C favoured", "275 to 475 °C": "self-limited growth", "500 to 650 °C": "self-limited growth, with solid C favoured"}, "°C": [100, 150, 200, 250, 300, 350, 400], "Ir in a cycle": [0, 0, 0, 0, 0.33, 0.66, 0.69], "Ir from the precursor alone, with no sink for its carbon": [0, 0, 0, 0, 0, 0, 0], "Ir from the precursor alone, if its residues can form solids, and its carbon graphite, with no barrier": [0, 0, 0, 0, 0.026, 3.2, 56], "C left in broken ligands by its first dose": [19, 22, 22, 22, 22, 21, 20], "at_250_°C_where_the_cycles_give_no_growth": {"left_on_each_nm2": {"CCHCHCCCHCHC*": 1.5, "CHCCHCHC*": 1.1, "CCHCHC*": 0.7, "CHCHCCCHCHC*": 0.13}, "most_limiting_step": "The face is still slowly filling with C, of which the doses remove less than they bring."}}, "RPBE": {"outcomes": {"50 to 650 °C": "no growth of Ir"}, "°C": [100, 150, 200, 250, 300, 350, 400], "Ir in a cycle": [0, 0, 0, 0, 0, 0, 0], "Ir from the precursor alone, with no sink for its carbon": [0, 0, 0, 0, 0, 0, 0], "Ir from the precursor alone, if its residues can form solids, and its carbon graphite, with no barrier": [0, 0, 0, 0, 0, 0, 0], "C left in broken ligands by its first dose": [0, 0, 0, 0, 0, 0, 0.0069], "at_400_°C_where_the_cycles_give_no_growth": {"left_on_each_nm2": {"C*": 0.53}, "most_limiting_step": "None was found within a few cycles, but making CH3* + H* → CH4* ten times faster both ways helps later. Over the last 20 of 200 more cycles the mean growth is 0.0004 with that haste, and 0.00022 without. No other step was followed so long."}}, "rev-vdW-DF2, if every adsorbate crowds every other": {"50 to 75 °C": "no growth of Ir", "100 to 275 °C": "no growth of Ir, with solid C favoured", "300 to 375 °C": "self-limited growth, with solid C favoured", "400 to 550 °C": "self-limited growth", "575 to 650 °C": "no growth of Ir"}}, "one_simulated_cycle": {"about": "Cycle 22 of rev-vdW-DF2's simulation at 350 °C, on each nm². Only the largest amounts are given.", "doses": [{"dose": "Ir(EtCp)(cod)", "gases_given_off_less_taken_up": {"H2(g)": 2.4, "Ir(EtCp)(cod)(g)": -0.36}, "left_after_its_purge": {"C*": 5.0, "CCHCHCC*": 0.36, "CCHCHCCCHCHC*": 0.35, "CHCCHCHC*": 0.15}}, {"dose": "H2", "gases_given_off_less_taken_up": {"H2(g)": -9.3, "CH4(g)": 5.3, "C2H4(g)": 0.021}, "left_after_its_purge": {"C*": 5.2}}]}, "simulated_window_up_to_400_°C": {"rev-vdW-DF2": "300 to 400 °C", "r²SCAN+rVV10": "300 to 400 °C", "optB88-vdW": "275 to 400 °C", "RPBE": "none", "agreement": "The functionals disagree on whether there is one.", "rev-vdW-DF2, if every adsorbate crowds every other": "400 °C", "rev-vdW-DF2, if the steps whose tops weren't found have no barrier": "300 to 400 °C", "what the precursor's own deposition leaves of each window if its carbon can also become graphite with no barrier": {"rev-vdW-DF2": "300 °C", "r²SCAN+rVV10": "300 to 325 °C", "optB88-vdW": "275 to 300 °C"}, "caveat": "Within rev-vdW-DF2's window, a long dose of the precursor by itself favours solid C. It might go on decomposing on that solid, which the model can't show, so a real window may end far lower.", "solids_within_a_cycle": "At 350 °C rev-vdW-DF2 favours solid C after Ir(EtCp)(cod), by 0.97 eV an atom. The model keeps such atoms on top, for another dose to remove, so a real film may be less pure, or that solid."}}